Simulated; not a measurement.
{"formula": "Si3N4", "crystal": "β-Si3N4", "space_group": "P6_3/m", "property": "how much a point defect lowers the lattice thermal conductivity", "of": {"defect": "La on Si's site", "site": "6h (0.1754, 0.406, 0.25)", "charge": -1, "unpaired_electrons": 0, "guest's_distance_from_that_site_in_r²SCAN_Å": 2.18, "masses_amu": {"La": 138.9, "Si": 28.1}, "1e20_per_cm3_as_percent_of_the_atoms": 0.1}, "series": ["Defects on Si's site in β-Si3N4, at a charge of −1, as scatterers of heat", "La on Si's site in β-Si3N4, at each charge, as a scatterer of heat", "La on Si's site in different crystals, at a charge of −1, as a scatterer of heat"], "method": {"programs": "VASP 6.6.1 for the forces, phono3py 4.13 for three-phonon scattering and the Boltzmann equation, FourPhonon 1.3 for four-phonon scattering, and our own scripts for the sum over the three lowest branches, isotope scattering (by Tamura's formula), relaxations, force constants and T-matrix", "steps": ["The defect's spin and starting structure were taken from a separate search of ours in VASP, among several structures.", "It was relaxed in r²SCAN in supercells of 84 and 210 sites, and from r²SCAN's structure in HSE06 and in PBEsol in 84, each at that method's own lattice constants, in a uniform background charge. Its distances and stretching constants are given for the large supercell in r²SCAN, and for the small one in the other two.", "In each of those, force constants were calculated for the guest and its first neighbours, and for any far-moved or spin-bearing atoms and their neighbours, by moves of ±0.02 Å, with symmetry used for equivalent atoms. In r²SCAN's small supercell that was done for the nearest 24 atoms, out to about the second neighbours, and every method takes the outer ones' part from there. HSE06 and PBEsol take the change from the small supercell to the large one from r²SCAN. Further out, to about 9 Å, the change in the force constants comes from the defect's strain and the pure crystal's third-order constants.", "Each phonon's rate of scattering is the T-matrix's, which holds to all orders for one defect in an endless crystal (after Mingo and others, 2010). It's averaged over the defect's orientations, multiplied by the concentration, and added to the phonon's other rates. A rate that is given for a frequency is a weighted mean over the phonons within about 12% of it, each scaled to it as the fourth power (or within about 20% and as the square, for the pure crystal's). So near a sharp resonance it can be far from the rate at that very frequency. Mass and bonds interfere, so their separate parts don't add up to the whole. A resonance here is a frequency at which one scattering channel's phase shift rises through an odd multiple of π/2, where that channel scatters as strongly as it can. It may be sharp or very broad, and is counted only if the shift goes on by at least 0.1π before it falls back. The shifts are found with the crystal's spectrum smoothed over about 0.2% of its highest frequency, so a resonance that needs a sharper feature of that spectrum, such as a flat band's edge, isn't counted. In 200 tests on coarser grids of frequencies and wavevectors, 96% gave the same result within 3%. In the others the lowest resonance moved by up to 60%, or was found on only one grid.", "The pure crystal was relaxed in each method, at 0 K and with no thermal expansion. HSE06's was relaxed in r²SCAN with the hybrid's change in the forces and stress added, as found in a supercell of 84 atoms.", "Its harmonic force constants come from moving each atom by ±0.02 Å, in r²SCAN in a supercell of 210 atoms. HSE06's and PBEsol's are those, plus the method's own difference from r²SCAN in 84 atoms. Each supercell has one k-point, away from Γ, and a cutoff of 420 eV. The dipoles' long-range part has VASP's Born charges in PBEsol, and the electronic permittivity in r²SCAN from our DFT code. It's multiplied by 1.01 in HSE06 and 0.93 in PBEsol, as fitted to their distant force constants.", "Its third- and fourth-order constants were fitted to the forces in small, randomly shaken supercells, in r²SCAN and in PBEsol. HSE06 has no fit of its own. It takes r²SCAN's, with the third order multiplied by 1.01, the ratio of the two methods' cubic forces in one shaken supercell.", "The conductivity is the lattice's alone, with three-phonon, four-phonon and natural isotope scattering, and is a mean over directions unless one is named. Relaxation times were summed over a mesh of 1,701 wavevectors, except in the three lowest branches, which our own script summed over 6,000 distinct ones that crowd towards Γ. There the three- and four-phonon rates are interpolated, with the three-phonon ones near Γ calculated on meshes two and four times as fine. For longer waves than were calculated, both are taken to fall as the square of the frequency. What the full solution of the Boltzmann equation adds to the relaxation times' result was taken from a mesh of 275 wavevectors, and the tunnelling between branches was added."], "known_error": "This method missed our pass mark against measurements at 300 K. For 11 impurities that give few free carriers, r²SCAN's added thermal resistivity is typically off by a factor of 1.6, either way, where the mark was 1.5. The worst three are off by 2.5 to 3, and the conductivity itself typically by 22%. Of 21 pairs of their samples that differ clearly, 15 are in the right order. A twelfth impurity gave no result. It's much worse for dopants that give free carriers. For five in Si, 3C-SiC and GaN, the measured added resistivity is typically four times r²SCAN's, and can be far more, probably because the carriers' own scattering is left out. So these values aren't those of a crystal with that many free carriers. The change in the force constants is cut off beyond the nearest atoms, in every method alike. Against r²SCAN's own forces for a frozen sound wave, on ten dopants, that put the bonds' part of the scattering off by about 10% in the middle of the acoustic band, and by a typical factor of 1.5 (2.7 at worst) at the lowest frequencies tested, either way. Against published calculations of 12 defects, r²SCAN's added resistivity is within 40% for nine. For three shallow dopants it's about two to four times smaller than theirs, which we haven't explained."}, "results": {"r²SCAN": {"mean_conductivity_at_300_K_without_free_carriers_W_per_m_K": {"pure": 208, "1e17 per cm³": 207, "1e18 per cm³": 197, "1e19 per cm³": 148, "1e20 per cm³": 60.8, "1e21 per cm³": 20.5}, "defects_per_cm3_that_lower_it_by": {"a tenth": 2.2e+18, "half": 3e+19}, "with_1e20_defects_per_cm3": {"fall_at_300_K_percent": 71, "added_thermal_resistivity_at_300_K_m_K_per_kW": 12, "conductivity_at_300_K_with_part_of_the_scattering_W_per_m_K": {"the change of mass alone": 82.3, "the change of the bonds alone": 77.8}, "other_conductivities_W_per_m_K": {"across c, at 300 K": {"pure": 143, "with_defects": 47.8}, "along c, at 300 K": {"pure": 337, "with_defects": 86.7}, "at 200 K": {"pure": 395, "with_defects": 82.4}, "at 400 K": {"pure": 137, "with_defects": 50.2}, "at 600 K": {"pure": 80.8, "with_defects": 38.5}, "with boundaries that limit free paths to 20 nm, at 300 K": {"pure": 25.1, "with_defects": 15.0}, "with boundaries that limit free paths to 100 nm, at 300 K": {"pure": 66.8, "with_defects": 25.3}, "with boundaries that limit free paths to 1000 nm, at 300 K": {"pure": 143, "with_defects": 36.5}}, "below_which_half_of_the_heat_is_carried_by_relaxation_times_at_300_K": {"frequency_THz": {"pure": 5.0}, "free_path_nm": {"pure": 260}}, "mean_scattering_rates_of_phonons_at_300_K_per_ns": {"2 THz": {"by_the_defects": 19, "by_their_mass_alone": 2.8, "by_their_bonds_alone": 2.3, "in_the_pure_crystal": 5.8}, "3 THz": {"by_the_defects": 120, "by_their_mass_alone": 30, "by_their_bonds_alone": 30, "in_the_pure_crystal": 13}, "4 THz": {"by_the_defects": 63, "by_their_mass_alone": 130, "by_their_bonds_alone": 79, "in_the_pure_crystal": 17}, "6 THz": {"by_the_defects": 170, "by_their_mass_alone": 180, "by_their_bonds_alone": 190, "in_the_pure_crystal": 37}, "8 THz": {"by_the_defects": 240, "by_their_mass_alone": 88, "by_their_bonds_alone": 220, "in_the_pure_crystal": 52}, "12 THz": {"by_the_defects": 200, "by_their_mass_alone": 68, "by_their_bonds_alone": 200, "in_the_pure_crystal": 86}}}, "lowest_resonance": {"frequency_THz": 2.3}, "the_guest's_neighbours": [{"to": "1 N", "distance_Å": 2.28, "stretching_constant_eV_per_Å2": 7.9}, {"to": "2 N", "distance_Å": 2.39, "stretching_constant_eV_per_Å2": 4.7}, {"to": "1 N", "distance_Å": 2.51, "stretching_constant_eV_per_Å2": 3.3}, {"to": "1 N", "distance_Å": 3.97, "stretching_constant_eV_per_Å2": -0.6}], "Si's_neighbours_in_the_pure_crystal": [{"to": "4 N", "distance_Å": 1.73, "stretching_constant_eV_per_Å2": 15.8}], "principal_stiffnesses_against_moving_that_atom_alone_eV_per_Å2": {"La": [9.2, 14.8, 28.1], "Si in the pure crystal": [33.6, 36.5, 38.8]}}, "HSE06": {"mean_conductivity_at_300_K_without_free_carriers_W_per_m_K": {"pure": 207, "1e17 per cm³": 206, "1e18 per cm³": 197, "1e19 per cm³": 147, "1e20 per cm³": 60.6, "1e21 per cm³": 20.6}, "defects_per_cm3_that_lower_it_by": {"a tenth": 2.2e+18, "half": 3e+19}, "with_1e20_defects_per_cm3": {"fall_at_300_K_percent": 71, "added_thermal_resistivity_at_300_K_m_K_per_kW": 12, "conductivity_at_300_K_with_part_of_the_scattering_W_per_m_K": {"the change of mass alone": 82.3, "the change of the bonds alone": 77.7}, "other_conductivities_W_per_m_K": {"across c, at 300 K": {"pure": 143, "with_defects": 47.8}, "along c, at 300 K": {"pure": 336, "with_defects": 86.2}, "at 200 K": {"pure": 391, "with_defects": 81.8}, "at 400 K": {"pure": 137, "with_defects": 50.2}, "at 600 K": {"pure": 81.0, "with_defects": 38.6}, "with boundaries that limit free paths to 20 nm, at 300 K": {"pure": 25.3, "with_defects": 15.1}, "with boundaries that limit free paths to 100 nm, at 300 K": {"pure": 67.2, "with_defects": 25.3}, "with boundaries that limit free paths to 1000 nm, at 300 K": {"pure": 143, "with_defects": 36.4}}, "below_which_half_of_the_heat_is_carried_by_relaxation_times_at_300_K": {"frequency_THz": {"pure": 5.0}, "free_path_nm": {"pure": 260}}, "mean_scattering_rates_of_phonons_at_300_K_per_ns": {"2 THz": {"by_the_defects": 15, "by_their_mass_alone": 2.8, "by_their_bonds_alone": 2.3, "in_the_pure_crystal": 6.0}, "3 THz": {"by_the_defects": 120, "by_their_mass_alone": 31, "by_their_bonds_alone": 29, "in_the_pure_crystal": 13}, "4 THz": {"by_the_defects": 63, "by_their_mass_alone": 130, "by_their_bonds_alone": 65, "in_the_pure_crystal": 17}, "6 THz": {"by_the_defects": 180, "by_their_mass_alone": 180, "by_their_bonds_alone": 200, "in_the_pure_crystal": 37}, "8 THz": {"by_the_defects": 240, "by_their_mass_alone": 88, "by_their_bonds_alone": 230, "in_the_pure_crystal": 53}, "12 THz": {"by_the_defects": 200, "by_their_mass_alone": 68, "by_their_bonds_alone": 200, "in_the_pure_crystal": 86}}}, "lowest_resonance": {"frequency_THz": 2.4}, "the_guest's_neighbours": [{"to": "1 N", "distance_Å": 2.28, "stretching_constant_eV_per_Å2": 7.7}, {"to": "2 N", "distance_Å": 2.38, "stretching_constant_eV_per_Å2": 4.5}, {"to": "1 N", "distance_Å": 2.5, "stretching_constant_eV_per_Å2": 3.2}, {"to": "1 N", "distance_Å": 4.0, "stretching_constant_eV_per_Å2": -0.6}], "Si's_neighbours_in_the_pure_crystal": [{"to": "4 N", "distance_Å": 1.73, "stretching_constant_eV_per_Å2": 16.1}], "principal_stiffnesses_against_moving_that_atom_alone_eV_per_Å2": {"La": [9.4, 14.9, 28.0], "Si in the pure crystal": [33.9, 37.0, 39.3]}}, "PBEsol": {"mean_conductivity_at_300_K_without_free_carriers_W_per_m_K": {"pure": 165, "1e17 per cm³": 164, "1e18 per cm³": 157, "1e19 per cm³": 121, "1e20 per cm³": 51.4, "1e21 per cm³": 17.2}, "defects_per_cm3_that_lower_it_by": {"a tenth": 2.6e+18, "half": 3.5e+19}, "with_1e20_defects_per_cm3": {"fall_at_300_K_percent": 69, "added_thermal_resistivity_at_300_K_m_K_per_kW": 13, "conductivity_at_300_K_with_part_of_the_scattering_W_per_m_K": {"the change of mass alone": 69.9, "the change of the bonds alone": 64.1}, "other_conductivities_W_per_m_K": {"across c, at 300 K": {"pure": 113, "with_defects": 40.2}, "along c, at 300 K": {"pure": 267, "with_defects": 73.7}, "at 200 K": {"pure": 306, "with_defects": 67.8}, "at 400 K": {"pure": 110, "with_defects": 42.8}, "at 600 K": {"pure": 65.5, "with_defects": 32.8}, "with boundaries that limit free paths to 20 nm, at 300 K": {"pure": 23.3, "with_defects": 14.0}, "with boundaries that limit free paths to 100 nm, at 300 K": {"pure": 59.0, "with_defects": 23.1}, "with boundaries that limit free paths to 1000 nm, at 300 K": {"pure": 118, "with_defects": 32.8}}, "below_which_half_of_the_heat_is_carried_by_relaxation_times_at_300_K": {"frequency_THz": {"pure": 4.9}, "free_path_nm": {"pure": 210}}, "mean_scattering_rates_of_phonons_at_300_K_per_ns": {"2 THz": {"by_the_defects": 31, "by_their_mass_alone": 3.6, "by_their_bonds_alone": 3.3, "in_the_pure_crystal": 7.8}, "3 THz": {"by_the_defects": 140, "by_their_mass_alone": 36, "by_their_bonds_alone": 34, "in_the_pure_crystal": 17}, "4 THz": {"by_the_defects": 62, "by_their_mass_alone": 170, "by_their_bonds_alone": 110, "in_the_pure_crystal": 21}, "6 THz": {"by_the_defects": 200, "by_their_mass_alone": 150, "by_their_bonds_alone": 200, "in_the_pure_crystal": 45}, "8 THz": {"by_the_defects": 250, "by_their_mass_alone": 80, "by_their_bonds_alone": 240, "in_the_pure_crystal": 66}, "12 THz": {"by_the_defects": 200, "by_their_mass_alone": 64, "by_their_bonds_alone": 200, "in_the_pure_crystal": 110}}}, "lowest_resonance": {"frequency_THz": 2.3}, "the_guest's_neighbours": [{"to": "1 N", "distance_Å": 2.29, "stretching_constant_eV_per_Å2": 7.2}, {"to": "2 N", "distance_Å": 2.38, "stretching_constant_eV_per_Å2": 4.4}, {"to": "1 N", "distance_Å": 2.51, "stretching_constant_eV_per_Å2": 3.0}, {"to": "1 N", "distance_Å": 3.99, "stretching_constant_eV_per_Å2": -0.5}], "Si's_neighbours_in_the_pure_crystal": [{"to": "4 N", "distance_Å": 1.74, "stretching_constant_eV_per_Å2": 15.6}], "principal_stiffnesses_against_moving_that_atom_alone_eV_per_Å2": {"La": [8.9, 14.3, 26.0], "Si in the pure crystal": [31.8, 35.1, 37.2]}}}, "agreement": "At 300 K, 1e20 of these defects per cm³ lower the mean conductivity by 71% in r²SCAN, 71% in HSE06 and 69% in PBEsol. So the methods agree closely on the added resistivity, whose largest value is 1.15 times the smallest. Beside that of the Si that it replaces, the guest's mean stiffness is 52% lower in r²SCAN, 53% lower in HSE06 and 53% lower in PBEsol. In every method the changes of mass and of the bonds scatter about equally. The lowest resonance is at 2.3 THz in r²SCAN, 2.4 THz in HSE06 and 2.3 THz in PBEsol.", "structure": {"host": {"cell_in_Å": {"r²SCAN": {"a": 7.605, "c": 2.906}, "HSE06": {"a": 7.598, "c": 2.902}, "PBEsol": {"a": 7.626, "c": 2.911}}, "sites_in_r²SCAN": [["Si", "6h", 0.1754, 0.406, 0.25], ["N", "2c", 0.3333, 0.6667, 0.25], ["N", "6h", 0.3303, 0.299, 0.25]], "starting_structure": "a measured one from the Crystallography Open Database"}, "the_guest's_place_in_r²SCAN_as_fractions_of_the_cell": [0.032, 0.076, 0.25], "nearby_atoms_in_r²SCAN_in_Å_from_the_guest_with_x_along_a_and_y_in_the_plane_of_a_and_b": [["La", 0.0, 0.0, 0.0], ["N", 1.69, 1.53, 0.0], ["N", -1.03, 1.45, 1.59], ["N", -1.03, 1.45, -1.59], ["N", -2.49, -0.31, 0.0], ["N", 1.07, -2.62, 0.0], ["N", 2.43, -0.69, 1.45], ["N", 2.43, -0.69, -1.45], ["Si", -2.5, 0.67, 1.52], ["Si", -2.49, 0.67, -1.52], ["Si", 2.39, 1.11, 1.45], ["Si", 2.39, 1.11, -1.45], ["Si", 2.56, -1.66, 0.0], ["Si", -2.25, -2.05, 0.0], ["N", -1.3, -2.39, 1.43], ["N", -1.3, -2.39, -1.44]]}, "notes": {"on all the methods": ["These values are for this defect alone, spread at random, with no clusters or precipitates. The higher concentrations may be far more than the crystal can dissolve.", "A charged defect comes with free carriers or with other defects that balance its charge, and their own scattering is left out, as is any heat that carriers conduct. For a shallow dopant, the free carriers can scatter more than the dopant does.", "The charge's pull on the ions is included only within the supercell. In 16 tests in r²SCAN, carrying it on to 11 Å by Coulomb's law typically raised the added resistivity by about 10% (from −4 to +21%), so it's probably a little low here, unless other charges screen that pull. The rates at the lowest frequencies typically rose by half, and at most nearly threefold, while some others fell. In 56 more tests it moved the lowest resonance by over 10% in about a tenth, and at most by a factor of two.", "In r²SCAN the guest has moved 2.2 Å off the site of the Si that it replaces, so it isn't a plain substitution, and is more like an interstitial beside a vacancy.", "In r²SCAN the defect has less symmetry in the small supercell than in the large one. So where HSE06 and PBEsol split neighbours or stiffnesses that are alike in r²SCAN, that's probably their small supercell's doing.", "Spin–orbit coupling is left out.", "In r²SCAN, the added resistivity at 1e20 per cm³ changes by 1.6% without the finest mesh of wavevectors, by relaxation times, and by under 0.1% if the second neighbours' own force constants come from the strain alone.", "Our conductivity of pure β-Si3N4 is about twice the measured one in r²SCAN and HSE06, and 1.5 times in PBEsol. Li and others (1999) found 69 W/(m K) across c and 180 along it, in single grains of a ceramic, and Tatsumi, Togo and Tanaka (arXiv:1612.08480), who quote that, calculated nearly the same. We haven't explained the gap, though fresh force constants in PBEsol gave our own value again within 5%. So our conductivities, and the shares by which defects lower them, may be much too high.", "The pure crystal's own force constants and scattering rates were calculated once beforehand, in 600 core-hours, which the runs below leave out.", "VASP prints its BRMIX warning once in a charged cell's first, rough run, since that starts from neutral atoms' density. That one is harmless."]}, "run_times": ["r²SCAN relaxation in VASP (84 atoms): 617 s on 16 vCPUs (AMD EPYC).", "r²SCAN force constants in VASP, 4 runs (84 atoms): 1,291 to 2,219 s each on 16 vCPUs (AMD EPYC, Intel Xeon).", "the change in the force constants, and the supercell's stability, 4 runs: 1 to 2 s each on 4 vCPUs (AMD EPYC, Intel Xeon).", "r²SCAN relaxation in VASP (210 atoms): 1,614 s on 32 vCPUs (AMD EPYC).", "r²SCAN force constants in VASP, 4 runs (210 atoms): 1,237 to 2,381 s each on 32 vCPUs (AMD EPYC, Intel Xeon).", "the T-matrix, and the Boltzmann equation in phono3py, 3 runs: 183 to 199 s each on 16 vCPUs (AMD EPYC, Intel Xeon).", "the scattering's phase shifts, for any resonances, 3 runs: 59 to 90 s each on 16 vCPUs (AMD EPYC).", "HSE06 relaxation in VASP (84 atoms): 655 s on 16 vCPUs (Intel Xeon).", "HSE06 force constants in VASP, 3 runs (84 atoms): 1,225 to 2,286 s each on 16 vCPUs (AMD EPYC, Intel Xeon).", "PBEsol relaxation in VASP (84 atoms): 221 s on 16 vCPUs (Intel Xeon).", "PBEsol force constants in VASP (84 atoms): 4,401 s on 16 vCPUs (AMD EPYC)."]}